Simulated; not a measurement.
{"formula": "HfMoSn4", "space_group": "I4/mcm", "property": "relaxed structure and formation energy", "method": {"name": "r²SCAN", "program": "dft", "known_error": "On alloys and other crystals with few anions or none in our tests, it missed measured formation enthalpies by 0.05 eV per atom and volumes by 1.5% on average. Its competing phases and elements may have used any of our builds. Put on one zero, their energies agreed within 0.13 meV per atom in nine of ten, but about one magnetic run in fifty ended in another state."}, "notes": ["A learned potential took the relaxation's first steps, and DFT finished it. No distortion of lower symmetry was looked for, except any that an order of spins or orbitals brings, so the crystal may be unstable against one.", "The values with spin–orbit coupling rest on a further run, with no atom moved. All the others leave it out.", "The hull is built from a list of measured and predicted phases of these elements, in the same method. Most of those were relaxed by a learned potential and then loosely by DFT, which in a few left the potential's cell as it was.", "In our tests the cohesive energies of 22 transition metals missed by 0.4 eV per atom on average, and a compound carries its elements' errors in proportion.", "The states at the Fermi level are averaged over about 0.1 eV.", "The formation energy is relative to hcp Hf, bcc Mo and grey Sn.", "Our list of phases has no other structure of this formula, so none was compared.", "r²SCAN puts grey tin, the reference for Sn, about 0.1 eV per atom too far below white tin, the metal (against the real difference in Mehl et al., arXiv:2010.07168). So a metal's formation energy can be about 0.1 eV too high for each Sn atom, as our fit to measured intermetallics also finds, with a wide scatter. That changes its energy above the hull only where elemental Sn is a competing phase."], "values": {"formation_energy_eV_per_atom": -0.105, "energy_above_hull_meV_per_atom": 27, "cohesive_energy_eV_per_atom": 4.28, "band_gap_eV": 0.0, "states_at_fermi_level_per_eV_per_atom": 0.17, "unenhanced_sommerfeld_coefficient_mJ_per_K2_per_mol_of_atoms": 0.4, "density_g_per_cm3": 9.15, "volume_Å3_per_atom": 22.66, "magnetic_order": "none", "formation_energy_with_spin_orbit_eV_per_atom": -0.104, "band_gap_with_spin_orbit_eV": 0.0, "states_at_fermi_level_with_spin_orbit_per_eV_per_atom": 0.17, "dimensions_of_bonding": 3, "is_polar": false, "nearest_neighbours_Å": {"Hf–Mo": 2.85, "Mo–Sn": 2.91}, "neighbours": {"Hf": "2 Mo at 2.85 Å and 8 Sn at 3.06 Å", "Mo": "2 Hf at 2.85 Å and 8 Sn at 2.91 Å", "Sn": "2 Mo at 2.91 Å, 5 Sn at 2.98 to 3.31 Å and 2 Hf at 3.06 Å"}, "lowest_mixture_of_other_formulas": [{"formula": "HfSn2", "space_group": "P6_222", "share_of_atoms": 0.5, "formation_energy_eV_per_atom": -0.264, "structure_is_from": "the Materials Project"}, {"formula": "Sn", "share_of_atoms": 0.333}, {"formula": "Mo", "share_of_atoms": 0.167}], "energy_above_that_mixture_meV_per_atom": 27}, "structure": {"cell": {"a": 6.901, "c": 11.418}, "sites": [["Hf", "4c", 0, 0, 0], ["Mo", "4a", 0, 0, 0.25], ["Sn", "16l", 0.1525, 0.6525, 0.1381]], "relaxed_in": "r²SCAN", "before_relaxation": {"source": "a calculated one from the Alexandria database", "space_group": "I4/mcm", "cell": {"a": 6.93, "c": 11.471}, "sites": [["Hf", "4c", 0, 0, 0], ["Mo", "4a", 0, 0, 0.25], ["Sn", "16l", 0.1539, 0.6539, 0.1382]]}}, "notes_on_the_results": {"notes": ["No lower state came from starting with parallel or opposed spins.", "Its electrons could fill whole bands, but these overlap the next by at least 1.00 eV."]}, "run_times": {"relaxation_and_ground_state": ["The learned potential PET-MAD, first guess at the structure, which DFT may not use (12 atoms): 12 s on 4 vCPUs (AMD EPYC).", "r²SCAN single point, 8 runs (12 atoms): from 9 s (128 k-points, light settings) to 36 s (5×5×5 k-mesh, spin-polarised, light settings) on 4 vCPUs (Intel Xeon), summing to 2.6 min.", "r²SCAN single point, 4 runs (24 atoms, 64 k-points, spin-polarised, light settings): 13 to 46 s each on 16 vCPUs, summing to 1.7 min.", "r²SCAN relaxation (12 atoms, 144 k-points, 4 steps): 8 s on 16 vCPUs (AMD EPYC).", "r²SCAN single point with band energies (12 atoms, 200 k-points, bands at 90 k-points): 8 s on 16 vCPUs (AMD EPYC).", "r²SCAN single point with density of states (12 atoms, 75 k-points, 600-point k-mesh for the density of states): 25 s on 4 vCPUs (Intel Xeon).", "r²SCAN+SOC single point with density of states (12 atoms, 75 k-points, 600-point k-mesh for the density of states): 38 s on 16 vCPUs (Intel Xeon).", "Together these used 54 vCPU-minutes."]}}